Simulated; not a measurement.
{"formula": "YSc3O6", "space_group": "P2_1/m", "property": "point defect", "of": {"defect": "Sc on Y's site"}, "method": {"name": "HSE06 supercell at one k-point, with the atoms held where r²SCAN left them after a search in PBEsol, and corrected for its size", "program": "VASP 6.6.1, with our DFT code for the band gap and the permittivities, and pydefect 0.10.1 for the correction", "known_error": "This sort of defect wasn't checked systematically, but donors' levels deeper than 0.1 eV were 0.3 eV from measured ones on average, and anion vacancies' 0.5 eV."}, "notes": ["Charges from +2 to −2 were calculated, in a supercell of 80 atoms whose images lie 10.2 Å apart. There, at one mean-value k-point, away from Γ, VASP relaxed 14 defect structures with PBEsol, and then, with r²SCAN, the best at each charge that the defect held. A relaxation stops, often at its first step in the second functional, once it is predicted to gain under 4 meV more in the first or 8 meV in the second, and that gain is counted. One that runs out of steps may have up to 50 meV left. The size correction (after Kumagai and Oba) uses a static permittivity of 18 to 22 by axis.", "An electron that might trap itself beside it wasn't sought.", "The remaining notes are on the crystal's structure and ground state.", "The gap in r²SCAN is typically 20 to 30% too narrow, by our tests."], "caution": "Some of these results are doubtful; see the notes after them.", "values": {"stable_charges": null, "transition_levels": null}, "structure": {"cell": {"a": 8.65, "b": 3.183, "c": 8.791, "beta": 108.04}, "sites": [["Y", "2e", 0.0567, 0.25, 0.1948], ["Sc", "2e", 0.1676, 0.25, 0.5907], ["Sc", "2e", 0.4519, 0.25, 0.3308], ["Sc", "2e", 0.677, 0.25, 0.0091], ["O", "2e", 0.1179, 0.25, 0.9559], ["O", "2e", 0.3975, 0.25, 0.5584], ["O", "2e", 0.465, 0.25, 0.102], ["O", "2e", 0.7219, 0.25, 0.7703], ["O", "2e", 0.7949, 0.25, 0.2573], ["O", "2e", 0.9243, 0.25, 0.5924]], "relaxed_in": "r²SCAN", "starting_structure": "a calculated one from the Alexandria database"}, "ground_state": {"method": "r²SCAN", "program": "our DFT code", "energy_above_hull_meV_per_atom": 42, "magnetic_order": "none"}, "notes_on_the_results": {"notes": ["VASP then ran HSE06 on three of the defect's structures and on the perfect cell, with the atoms held. Those are the states that were stable in r²SCAN or might become so, and the hybrid hasn't tested any other charge. The valence-band top is the perfect cell's highest level, moved by r²SCAN's step from its k-point to the true top, and the gap of 4.3 eV is HSE06's by our DFT code.", "Its levels in HSE06 aren't settled, since the study in r²SCAN, with self-interaction taken out, traps a hole on it, and the hybrid binds it less than that study does, and by under 0.6 eV if at all, on a structure from that study.", "Counting from the valence-band top, the study from r²SCAN's energies, in the same gap, has (+2/+1) unsettled at 0.08 eV; (+1/0) at 0.44 eV. That study's energy at a charge of +1 isn't plain r²SCAN's, whose self-interaction tends to spread a carrier. The trapped hole's energy is taken from its orbital, as calculated in the same structure without that carrier. Not all of that study's levels are settled.", "These further numbers aren't settled. By HSE06's own states, at +2, +1 and 0, the metastable (+1/0) lies 0.28 eV above the valence-band top, and (+2/0) lies 0.40 eV above the valence-band top."]}, "run_times": {"this_property": ["Our DFT code, r²SCAN single point (20 atoms, 48 k-points): 11 s on 4 vCPUs (Intel Xeon 6975P-C).", "Our DFT code, HSE06 single point (20 atoms, 30 k-points): 38 s on 16 vCPUs (Intel Xeon).", "Our DFT code, r²SCAN single point with band energies (20 atoms, 84 k-points, bands at 4 k-points): 5 s on 16 vCPUs (AMD EPYC).", "Our DFT code, r²SCAN DFPT Γ-point phonons, permittivity and Born charges with their ground state (20 atoms, 48 k-points, further k-points of its own for the field's response): 5 s on one H100 GPU.", "pydefect, finite-size charge corrections, 23 runs: 2 to 4 s each on 4 vCPUs, summing to 63 s.", "Its runs, timed or not, include those on the perfect crystal, and the semilocal search for the defect's structures."]}}